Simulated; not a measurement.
{"series": "Binding of L, with a charge of −1, to give Sn(II) with 3 × L, at a net charge of −1", "what_changes": "the ligand L", "about": "These values are gathered from the members' own records, and the series may have further members that aren't given here. A pair of members is compared in the methods that have both. The methods disagree on it if two put it in opposite orders, each by more than any stated margin, and it's otherwise too close to tell if one is within that margin. Signs are counted likewise. A percentage is null where the mean size is within the margin. Agreement between methods doesn't show that they're right.", "quantities": [{"quantity": "log₁₀ K of binding, with 12 outer waters", "methods_and_checks": ["Single points in def2-TZVPD and SMD water, with any CCSD(T) in a local approximation (DLPNO) and near its basis limit, on B3LYP-D4's structures and vibrations of the lowest forms that a learned potential proposed, at 25 °C. Any CCSD(T) has ωB97M-V's outer waters. All methods share their arrangements, which scatter by about 6 kJ/mol a solute, so small differences between members may be chance. Against 553 binding constants that were measured, or follow from measured constants, ωB97M-V's values with 12 outer waters were 2.5 powers of ten off on average (50% of their mean size), with a mean error of +1.8. The other methods' average misses were: PBE0-D3(BJ) 3.3, r²SCAN-D4 2.9, CCSD(T) 2.5 (on 131). Between like-charged cases that differ only in the ion or the ligand, the 2741 changes were off by 67% of their measured mean size, and 92% of the 1754 of a power of ten or more had the right sign. Within one oxidation state, the 2708 changes were off by 67% of their measured mean size, and 92% of the 1736 of a power of ten or more had the right sign. The check of ωB97M-V, whose marks were 2 powers of ten, 50% and 85%, was missed."], "members": [{"member": "chloride, as Cl⁻", "note": "[SnCl₂(H₂O)] + Cl⁻ ⇌ [SnCl₃]⁻ + H₂O.", "ωB97M-V": -0.5, "PBE0-D3(BJ)": -1.4, "r²SCAN-D4": -1.7, "CCSD(T)": 0.7}, {"member": "fluoride, as F⁻", "note": "[SnF₂(H₂O)] + F⁻ ⇌ [SnF₃]⁻ + H₂O.", "ωB97M-V": 1.9, "PBE0-D3(BJ)": 1.0, "r²SCAN-D4": 1.1, "CCSD(T)": 2.9}], "agreement": {"margin": 0.5, "all methods": {"on_each_member's_sign": {"agree": 1, "disagree": 1}, "on_each_pair's_order": {"agree": 1, "disagree": 0}}, "PBE0-D3(BJ) against ωB97M-V": {"on_each_member's_sign": {"agree": 1, "disagree": 0, "too_close_to_tell": 1}, "on_each_pair's_order": {"agree": 1, "disagree": 0}, "mean_difference": -0.9, "mean_absolute_difference_as_percent_of_the_mean_size": 75.0, "mean_absolute_difference_in_changes_between_members_as_percent_of_their_mean_size": 0.0}, "r²SCAN-D4 against ωB97M-V": {"on_each_member's_sign": {"agree": 1, "disagree": 0, "too_close_to_tell": 1}, "on_each_pair's_order": {"agree": 1, "disagree": 0}, "mean_difference": -1.0, "mean_absolute_difference_as_percent_of_the_mean_size": 83.3, "mean_absolute_difference_in_changes_between_members_as_percent_of_their_mean_size": 16.7}, "CCSD(T) against ωB97M-V": {"on_each_member's_sign": {"agree": 1, "disagree": 0, "too_close_to_tell": 1}, "on_each_pair's_order": {"agree": 1, "disagree": 0}, "mean_difference": 1.1, "mean_absolute_difference_as_percent_of_the_mean_size": 91.7, "mean_absolute_difference_in_changes_between_members_as_percent_of_their_mean_size": 8.3}}}, {"quantity": "log₁₀ K of binding, with no outer waters", "methods_and_checks": ["Single points in def2-TZVPD and SMD water, with any CCSD(T) in a local approximation (DLPNO) and near its basis limit, on B3LYP-D4's structures and vibrations of the lowest forms that a learned potential proposed, at 25 °C. Each species' form was chosen by ωB97M-V, allowing for outer waters, and so needn't be its lowest without them, or in another method. Against 553 binding constants that were measured, or follow from measured constants, ωB97M-V's values with no outer waters were 9.3 powers of ten off on average (185% of their mean size), with a mean error of +9.3. The other methods' average misses were: PBE0-D3(BJ) 10.0, r²SCAN-D4 10.1, LC-ωPBE-D3(BJ) 10.4, CCSD(T) 9.1 (on 188). Between like-charged cases that differ only in the ion or the ligand, the 2741 changes were off by 121% of their measured mean size, and 93% of the 1754 of a power of ten or more had the right sign. Within one oxidation state, the 2708 changes were off by 120% of their measured mean size, and 93% of the 1736 of a power of ten or more had the right sign. The check of ωB97M-V, whose marks were 2 powers of ten, 50% and 85%, was missed."], "members": [{"member": "chloride, as Cl⁻", "note": "[SnCl₂(H₂O)] + Cl⁻ ⇌ [SnCl₃]⁻ + H₂O.", "ωB97M-V": 8.7, "PBE0-D3(BJ)": 9.7, "r²SCAN-D4": 9.6, "LC-ωPBE-D3(BJ)": 9.2, "CCSD(T)": 10.0}, {"member": "fluoride, as F⁻", "note": "[SnF₂(H₂O)] + F⁻ ⇌ [SnF₃]⁻ + H₂O.", "ωB97M-V": 16.7, "PBE0-D3(BJ)": 16.6, "r²SCAN-D4": 17.8, "LC-ωPBE-D3(BJ)": 16.5, "CCSD(T)": 17.8}], "agreement": {"margin": 0.5, "all methods": {"on_each_member's_sign": {"agree": 2, "disagree": 0}, "on_each_pair's_order": {"agree": 1, "disagree": 0}}, "PBE0-D3(BJ) against ωB97M-V": {"on_each_member's_sign": {"agree": 2, "disagree": 0}, "on_each_pair's_order": {"agree": 1, "disagree": 0}, "mean_difference": 0.45, "mean_absolute_difference_as_percent_of_the_mean_size": 4.3, "mean_absolute_difference_in_changes_between_members_as_percent_of_their_mean_size": 13.7}, "r²SCAN-D4 against ωB97M-V": {"on_each_member's_sign": {"agree": 2, "disagree": 0}, "on_each_pair's_order": {"agree": 1, "disagree": 0}, "mean_difference": 1.0, "mean_absolute_difference_as_percent_of_the_mean_size": 7.9, "mean_absolute_difference_in_changes_between_members_as_percent_of_their_mean_size": 2.5}, "LC-ωPBE-D3(BJ) against ωB97M-V": {"on_each_member's_sign": {"agree": 2, "disagree": 0}, "on_each_pair's_order": {"agree": 1, "disagree": 0}, "mean_difference": 0.15, "mean_absolute_difference_as_percent_of_the_mean_size": 2.8, "mean_absolute_difference_in_changes_between_members_as_percent_of_their_mean_size": 8.7}, "CCSD(T) against ωB97M-V": {"on_each_member's_sign": {"agree": 2, "disagree": 0}, "on_each_pair's_order": {"agree": 1, "disagree": 0}, "mean_difference": 1.2, "mean_absolute_difference_as_percent_of_the_mean_size": 9.4, "mean_absolute_difference_in_changes_between_members_as_percent_of_their_mean_size": 2.5}}}, {"quantity": "the product's shortest bond from the centre to that ligand, in Å", "methods_and_checks": ["B3LYP-D4 in C-PCM water, with no outer waters. Each species' form was chosen by ωB97M-V, allowing for outer waters, and so needn't be its lowest without them, or in another method."], "members": [{"member": "chloride, as Cl⁻", "note": "In [SnCl₃]⁻.", "B3LYP-D4": 2.557}, {"member": "fluoride, as F⁻", "note": "In [SnF₃]⁻.", "B3LYP-D4": 2.079}]}]}